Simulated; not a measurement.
{"formula": "CuBC4N4", "space_group": "P-43m", "property": "thermal expansion", "method": {"name": "the quasi-harmonic approximation to first order (Grüneisen's relation), by finite displacements in r²SCAN", "program": "The DFT code for the forces and stresses, with our own scripts for the phonons and their sums", "known_error": "In our test of r²SCAN on 31 insulators without moments, mostly simple and all bonded in three dimensions, which left out unsettled results, the mean coefficient near 300 K was typically 9% from the measured one, and nine in ten were within 20%."}, "notes": ["Wavevectors q are in the reciprocal axes of the conventional cell.", "The remaining notes are on the crystal's structure and ground state.", "The gap in r²SCAN is typically 20 to 30% too narrow, by our tests."], "structure": {"cell": {"a": 5.385}, "sites": [["Cu", "1a", 0, 0, 0], ["B", "1b", 0.5, 0.5, 0.5], ["C", "4e", 0.3303, 0.3303, 0.3303], ["N", "4e", 0.2067, 0.2067, 0.2067]], "relaxed_in": "r²SCAN", "starting_structure": "a measured one from the Crystallography Open Database"}, "values": {"mean_linear_expansion_at_300_K_1e-6_per_K": null}, "ground_state": {"method": "r²SCAN", "program": "dft", "energy_above_hull_meV_per_atom": 492, "magnetic_order": "none"}, "notes_on_the_results": {"notes": ["The expansion isn't settled, since at the wavevectors that were sampled some modes change so steeply with strain that by 300 K the terms which this first-order theory leaves out are large. The mode most at fault lies at 29 cm⁻¹, with 38% of its kinetic energy on Cu, and has a Grüneisen parameter of −9.8. Taken at face value it gives a mean linear coefficient of −7.4 × 10⁻⁶/K. The numbers that follow may be far off, and aren't counted as results. The phonons are frozen waves at 3 special wavevectors, in supercells of up to 40 atoms, with the crystal pulled and pushed by up to 0.8%. The wavevectors were chosen by the learned potentials PET-MAD and PET-OMat, which give −16.4 and −13.0 × 10⁻⁶/K for the mean coefficient at 300 K, on structures that the potentials relaxed and DFT didn't.", "At 300 K the mean linear coefficient is −7.4 × 10⁻⁶/K. The mean coefficient is −7.9 at 100 K, −7.8 at 200 K, −7.1 at 400 K, −6.8 at 500 K, −6.4 at 700 K, −6.1 at 1000 K and −5.9 at 1300 K, and averages −6.6 from 300 to 1000 K. The modes and the stiffness are kept as at 0 K, so above 300 K a real crystal's coefficient usually rises further than these do.", "At 300 K the coefficient is the mean Grüneisen parameter, −0.85, times the heat capacity, 1.74 J/(K cm³), over three times the bulk modulus, 66.4 GPa by Reuss's bound, all at the volume that zero-point motion gives at 0 K. The first two multiply to the thermal pressure coefficient, by which the pressure rises at fixed volume: −1.47 MPa/K. The full quasi-harmonic approximation, which lets the crystal soften as it swells and here, as a simplification, takes each frequency as a straight line in the strain, gives −8.2 × 10⁻⁶/K, and in insulators tends to overshoot.", "The lowest third of the modes, at 125 cm⁻¹ on average and with 50% of their kinetic energy on N, have a Grüneisen parameter of −2.03, and add −8.6 × 10⁻⁶/K to the mean coefficient. For the middle third (366 cm⁻¹, 53% on C) those are 0.12 and 0.4, and for the highest (1366 cm⁻¹, 44% on C) 0.77 and 0.8. Each parameter may be off by 0.4 or more.", "Modes with a negative Grüneisen parameter, which stiffen as the crystal swells, take 12.4 × 10⁻⁶/K from the mean coefficient, which is more than the rest adds. They lie at 107 cm⁻¹ on average, with 48% of their kinetic energy on N.", "Zero-point motion changes the static crystal's volume by +0.54%, and warming to 300 K by a further −0.63%, which makes 15.60 Å³ per atom. That takes the bulk modulus from the static crystal's 68.3 GPa to 68.6. The heat capacity at 300 K is 16.5 J/(K·mol of atoms) at constant volume, and 16.5 at constant pressure.", "The calculated modes' frequencies follow, in cm⁻¹ at the volume of 0 K, with each one's Grüneisen parameter under an even pressure in brackets. At q = (1/4, 0, 0), which stands for 25.0% of the zone: 2 × 30 (−9.61), 91 (2.32), 2 × 100 (−5.05), 107 (−4.44), 2 × 175 (1.34), 178 (2.19), 199 (−0.39), 219 (0.09), 2 × 276 (1.32), 300 (0.94), 2 × 352 (−1.21), 354 (−1.20), 518 (0.25), 2 × 521 (0.42), 526 (−0.25), 530 (−0.01), 582 (1.66), 2 × 951 (0.91), 962 (0.87), 2 × 2281 (0.32), 2288 (0.32), 2308 (0.33). At q = (1/2, 1/4, 0), which stands for 50.0% of the zone: 54 (−4.68), 55 (−4.98), 108 (−3.69), 114 (−3.64), 139 (−2.07), 144 (2.82), 152 (−0.64), 164 (0.23), 176 (−0.84), 199 (1.39), 209 (−0.17), 253 (2.38), 259 (1.06), 265 (1.26), 355 (−1.21), 359 (−1.06), 364 (−0.99), 520 (−0.07), 523 (−0.24), 532 (0.43), 534 (0.44), 535 (0.24), 570 (1.74), 952 (0.91), 953 (0.91), 960 (0.89), 2282 (0.31), 2282 (0.32), 2288 (0.31), 2305 (0.34). At q = (1/2, 1/2, 1/4), which stands for 25.0% of the zone: 2 × 38 (−5.19), 95 (2.43), 2 × 97 (−5.25), 98 (−5.71), 2 × 180 (1.54), 182 (2.27), 190 (−0.59), 212 (−0.01), 2 × 281 (1.19), 297 (0.89), 2 × 352 (−1.18), 354 (−1.21), 518 (0.18), 2 × 522 (0.41), 525 (−0.26), 529 (0.05), 582 (1.66), 2 × 954 (0.90), 955 (0.90), 2 × 2283 (0.32), 2284 (0.31), 2307 (0.33).", "In DFT the crystal has no imaginary mode at the wavevectors that were calculated for these numbers, near the volume that zero-point motion gives it. It is stable throughout the zone in the learned potentials PET-MAD and PET-OMat, on structures that the potentials relaxed and DFT didn't. But in the learned potential PET-OMAD, which relaxes the structure in place of DFT, the crystal has an imaginary mode of 48i cm⁻¹ at rest or under a slight strain. None of the distortions that DFT tried, which a separate search in learned potentials chose and which were frozen in with nothing relaxed, lowers its energy by as much as 0.3 meV per atom. If it has a very soft mode after all, so few wavevectors miss what that adds. Left out are defects, melting and other changes of phase, and any anharmonicity beyond the modes' shift with strain.", "A separate calculation of its harmonic spectrum, by frozen waves, found no imaginary mode at its own wavevectors."]}, "run_times": {"this_property": ["The learned potential PET-OMAD, relaxation, and quasi-harmonic phonons in supercells (10-atom unit cell): 53 s on 4 vCPUs (Intel Xeon).", "The learned potential PET-MAD, relaxation, and quasi-harmonic phonons in supercells (10-atom unit cell): 69 s on 4 vCPUs (Intel Xeon).", "The learned potential PET-OMat, relaxation, and quasi-harmonic phonons in supercells (10-atom unit cell): 70 s on 4 vCPUs (AMD EPYC).", "The learned potential PET-MAD, search for soft phonons and shears in small supercells, with nothing relaxed (10-atom unit cell, 4 irreducible q-points): 41 s on 4 vCPUs (AMD EPYC).", "The learned potential PET-OMat, search for soft phonons and shears in small supercells, with nothing relaxed (10-atom unit cell, 4 irreducible q-points): 31 s on 4 vCPUs (AMD EPYC).", "r²SCAN single point, 4 runs: from 7 s (20 atoms, 5×5×5 k-mesh) to 13 s (20 atoms, 128 k-points) on 4 vCPUs (AMD EPYC), summing to 39 s.", "r²SCAN single point, 37 runs: from 8 s (20 atoms, 175 k-points) to 36 s (40 atoms, 36 k-points) on 16 vCPUs, summing to 10 min.", "r²SCAN single point, 14 runs: from 6 s (10 atoms, 128 k-points) to 46 s (20 atoms, 128 k-points) on 4 vCPUs, summing to 3.0 min.", "Together these used 3.2 vCPU-hours."]}}